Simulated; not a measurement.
{"formula": "KCu2InF8", "space_group": "I422", "property": "relaxed structure and formation energy", "method": {"name": "r²SCAN+U (U = 3 eV on Cu)", "program": "dft", "known_error": "On oxides, oxysalts and halides of mono- and divalent Cu in our tests, each left out of the fit of its elements' energies, it missed measured formation enthalpies by 0.02 eV per atom on average. Its competing phases and elements may have used any of our builds. Put on one zero, their energies agreed within 0.13 meV per atom in nine of ten, but about one magnetic run in fifty ended in another state."}, "notes": ["A learned potential took the relaxation's first steps, and DFT finished it. No distortion of lower symmetry was looked for, except any that an order of spins or orbitals brings, so the crystal may be unstable against one.", "The hull is built from a list of measured and predicted phases of these elements, in the same method. Most of those were relaxed by a learned potential and then loosely by DFT, which in a few left the potential's cell as it was.", "The energies of the metals with a U, and of O₂, F₂ and Cl₂, each have a shift that is fitted to measured formation enthalpies.", "The formation energy is relative to bcc K, Cu's fitted energy, tetragonal In and F₂'s fitted energy.", "Our list of phases has no other structure of this formula, so none was compared.", "Its gap is called direct or indirect in the zone of the magnetic cell, which is twice as large as the crystal's primitive cell and folds its bands.", "In our tests on five chlorides and bromides, the gap in r²SCAN with a U was up to 1.5 eV too narrow. We have tested no fluoride, whose gap may be several eV too narrow.", "r²SCAN+U can choose the wrong magnetic order, or give one to a crystal that really has none."], "caution": "Some of these results are doubtful; see the notes after them.", "values": {"formation_energy_eV_per_atom": -2.391, "energy_above_hull_meV_per_atom": 32, "band_gap_eV": 3.67, "gap_is_direct": false, "least_direct_gap_eV": 3.69, "density_g_per_cm3": 4.63, "volume_Å3_per_atom": 12.93, "magnetic_order": "antiferromagnetic", "kind_of_order_is_decided_in_this_method": true, "net_moment_μB_per_formula_unit": 0.0, "dimensions_of_bonding": 3, "is_polar": false, "nearest_neighbours_Å": {"Cu–F": 1.9, "In–F": 2.2, "K–F": 2.59}, "neighbours": {"K": "8 F at 2.59 Å", "Cu": "4 F at 1.90 Å [CuF₄, with angles of 88, 94 and 166°]", "In": "8 F at 2.20 Å [InF₈ square antiprism]", "F": "1 Cu at 1.90 Å, 1 In at 2.20 Å (Cu–F–In 132°) and 1 K at 2.59 Å"}, "shortest_distances_of_other_pairs_Å": {"K–Cu": 3.74, "Cu–In": 3.74, "K–In": 3.94, "Cu–Cu": 3.94}, "lowest_mixture_of_other_formulas": [{"formula": "KIn2F7", "space_group": "Immm", "share_of_atoms": 0.417, "formation_energy_eV_per_atom": -2.916, "structure_is_from": "the Materials Project"}, {"formula": "CuF2", "space_group": "P2_1/c", "share_of_atoms": 0.375, "formation_energy_eV_per_atom": -1.878, "structure_is_from": "the Materials Project"}, {"formula": "KCuF3", "space_group": "I4/mcm", "share_of_atoms": 0.208, "formation_energy_eV_per_atom": -2.417, "structure_is_from": "the Materials Project"}], "energy_above_that_mixture_meV_per_atom": 32}, "structure": {"cell": {"a": 5.574, "c": 9.991}, "sites": [["K", "2a", 0, 0, 0], ["Cu", "4d", 0, 0.5, 0.25], ["In", "2b", 0, 0, 0.5], ["F", "16k", 0.1434, 0.2961, 0.6209]], "relaxed_in": "r²SCAN+U (U = 3 eV on Cu)", "before_relaxation": {"source": "a calculated one, made by putting other elements into a structure from the Materials Project or the Crystallography Open Database and relaxing it with the learned potential PET-OMat", "space_group": "I422", "cell": {"a": 5.683, "c": 10.128}, "sites": [["K", "2a", 0, 0, 0], ["Cu", "4d", 0, 0.5, 0.25], ["In", "2b", 0, 0, 0.5], ["F", "16k", 0.1413, 0.2976, 0.6208]]}}, "notes_on_the_results": {"notes": ["Through its 4 F, Cu shares corners with 4 In. Through its 8 F, In shares corners with 8 Cu. That count leaves out K.", "Occupations of the d shells' natural orbitals, out of 1 for each spin, with U = 3 eV on Cu: Cu, majority 1.00 × 2, 0.99 × 3 and minority 1.00 × 2, 0.99, 0.98, 0.22.", "The electrons with a U may settle in several states, and this is the lowest that a search found in this cell."]}, "run_times": {"relaxation_and_ground_state": ["The learned potential PET-MAD, first guess at the structure, which DFT may not use (12 atoms): 10 s on 4 vCPUs (Intel Xeon).", "r²SCAN+U single point, 17 runs: from 7 s (12 atoms, 36 k-points, light settings) to 37 s (12 atoms, 256 k-points, spin-polarised) on 4 vCPUs (Intel Xeon), summing to 5.5 min.", "r²SCAN+U single point (24 atoms, 128 k-points, spin-polarised): 27 s on 16 vCPUs (Intel Xeon).", "r²SCAN+U search for the lowest filling of the orbitals, 2 runs (spin-polarised, light settings): 22 s (24 atoms, 8 k-points) and 66 s (12 atoms, 16 k-points) on 4 vCPUs (Intel Xeon).", "r²SCAN+U relaxation (12 atoms, 75 k-points, spin-polarised, 6 steps): 30 s on 4 vCPUs (Intel Xeon).", "r²SCAN+U single point with band energies, 2 runs (24 atoms, 128 k-points, spin-polarised): 23 s (bands at 27 k-points) and 52 s (bands at 43 k-points) on 16 vCPUs (Intel Xeon).", "Together these used 58 vCPU-minutes."]}}